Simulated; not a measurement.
{"formula": "NbO2", "space_group": "I4_1/a", "property": "sound speeds, the Debye temperature, and rough estimates of the thermal conductivity", "method": {"name": "Christoffel's equation for sound, starting from the crystal as relaxed in rev-vdW-DF2", "program": "VASP 6.6.1", "in_general": "The elastic constants, from strained cells in the ground state's own method, give the speeds and the Debye temperature. Cahill's model gives the conductivity of a glass, and Slack's formula a rough one for the crystal, with no scattering calculated and the anharmonicity guessed from Poisson's ratio. In our test on 51 measured crystals, with r²SCAN's elastic constants, Slack's was typically off by a factor of 2.6, either way. The ground state's own program gives the stresses. Our own scripts fit the elastic constants to them, and apply the published formulas."}, "structure": {"origin_choice": 2, "cell": {"a": 13.711, "c": 6.028}, "sites": [["Nb", "16f", 0.1134, 0.1235, 0.4742], ["Nb", "16f", 0.125, 0.3834, 0.2212], ["O", "16f", 0.0131, 0.3736, -0.0146], ["O", "16f", 0.0271, 0.3763, 0.5056], ["O", "16f", 0.1248, 0.0237, 0.7484], ["O", "16f", 0.1254, 0.0127, 0.257]], "relaxed_in": "rev-vdW-DF2", "starting_structure": "a measured one from the Crystallography Open Database"}, "values": {"longitudinal_sound_speed_of_a_polycrystal_in_km/s": null, "shear_sound_speed_of_a_polycrystal_in_km/s": null, "Debye_mean_of_the_sound_speeds_in_km/s": null, "highest_sound_speed_in_any_direction_in_km/s": null, "lowest_sound_speed_in_any_direction_in_km/s": null, "acoustic_impedance_of_a_polycrystal_in_MRayl": null, "Debye_temperature_from_the_elastic_constants_in_K": null, "least_lattice_thermal_conductivity_at_300_K_by_Cahill's_model_in_W/(m_K)": null, "lattice_thermal_conductivity_at_300_K_by_Slack's_formula_in_W/(m_K)": null}, "notes_on_the_results": {"notes": ["Sound, from the elastic constants by VASP's rev-vdW-DF2: not settled, since a strained cell's calculation failed."]}, "run_times": {"this_calculation": ["The learned potential PET-OMat, finite-difference Hessian to precondition DFT's relaxation, 2 runs (48 atoms): 23 to 26 s each on 4 vCPUs (AMD EPYC).", "VASP, rev-vdW-DF2 relaxation in a fixed cell for the elastic constants (48 atoms, 8×8×8 k-mesh, 6 steps): 6.6 h on 32 vCPUs (AMD EPYC).", "VASP, rev-vdW-DF2 relaxation in a fixed cell for the elastic constants, unfinished (48 atoms, 8×8×8 k-mesh): 10 h on 32 vCPUs (AMD EPYC).", "Together these used 530 vCPU-hours."]}}